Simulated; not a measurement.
{"formula": "GdLuCu2O2Te2", "space_group": "P4mm", "property": "effective masses", "method": {"name": "r²SCAN without spin–orbit coupling or phonons, as the bare bands' conductivity masses, averaged over each edge's carriers at 300 K", "program": "The DFT code and BoltzTraP2 26.3.1", "known_error": "We have no test on magnets, whose masses depend strongly on the functional."}, "notes": ["A carrier's mass is the harmonic mean over directions.", "The distance to the next band is the least at one k-point, among the states within 0.1 eV of the edge.", "Spin–orbit coupling on its heavy atoms can change the masses markedly.", "r²SCAN puts lutetium's filled 4f level too high, so it may form the valence top here or mix into it, where a real crystal's doesn't.", "The moments are held in their order, which a real crystal may have lost at 300 K. Another order, even of nearly the same energy, can halve or double a heavy mass.", "The remaining notes are on the crystal's structure and ground state.", "The gap in r²SCAN is typically 20 to 30% too narrow, by our tests.", "With spin–orbit coupling a gap in r²SCAN is usually too narrow, so it needn't be nearer the real one than the gap without.", "r²SCAN can choose the wrong magnetic order, or give one to a crystal that really has none."], "values": {"electron_mass_mₑ": 2.1, "electron_masses_by_direction_mₑ": {"in the ab plane": 3.1, "along c": 1.3}, "electron_density_of_states_mass_mₑ": 3.2, "effective_density_of_conduction_states_at_300_K_per_cm3": 1.5e+20, "distance_to_the_next_conduction_band_of_its_spin_eV": 0.02, "hole_mass_mₑ": 0.51, "hole_masses_by_direction_mₑ": {"in the ab plane": 0.37, "along c": 2.4}, "hole_density_of_states_mass_mₑ": 3.5, "effective_density_of_valence_states_at_300_K_per_cm3": 1.6e+20, "distance_to_the_next_valence_band_of_its_spin_eV": 0.0}, "structure": {"cell": {"a": 3.966, "c": 9.39}, "sites": [["Gd", "1a", 0, 0, 0], ["Lu", "1b", 0.5, 0.5, 0.2291], ["Cu", "2c", 0.5, 0, 0.6164], ["O", "2c", 0.5, 0, 0.1224], ["Te", "1a", 0, 0, 0.4299], ["Te", "1b", 0.5, 0.5, 0.8033]], "relaxed_in": "r²SCAN", "starting_structure": "a calculated one from the Open Quantum Materials Database"}, "ground_state": {"method": "r²SCAN", "program": "dft", "energy_above_hull_meV_per_atom": 52, "magnetic_order": "antiferromagnetic"}, "notes_on_the_results": {"notes": ["Two bands of one spin meet at the valence top, to within 5 meV.", "The magnetic cell is twice as large as the crystal's primitive cell. That folds the bands, so the next band can be the same one, brought from another wavevector."]}, "run_times": {"this_property": ["r²SCAN single point with band energies, 8 runs (16 atoms, 128 k-points, spin-polarised): from 20 s (bands at 30 k-points) to 4.1 min (bands at 160 k-points) on 16 vCPUs, summing to 17 min.", "r²SCAN single point with band energies (16 atoms, 128 k-points, bands at 1 k-point, spin-polarised): 90 s on 4 vCPUs (Intel Xeon).", "BoltzTraP2, band interpolation and Boltzmann transport (16 atoms, 32 bands, 642 irreducible k-points): 29 s on 4 vCPUs (AMD EPYC).", "Together these used 4.8 vCPU-hours."]}}